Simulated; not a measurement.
{"material": "amorphous Zr₀.₈B₀.₂O₁.₆₃N₀.₁₈ on monolayer MoS₂", "family": "amorphous insulators on monolayer channels", "design": {"channel": "MoS2", "host": "Zr", "guest": "B", "share": 0.2, "nitrogen": 0.1}, "what": "one periodic stack of amorphous Zr₀.₈B₀.₂O₁.₆₃N₀.₁₈ and monolayer MoS₂, with two interfaces", "formula": "Mo12Zr33B8H8N8O70S24", "method": "A stack is periodic, with one perfect trigonal prismatic sheet of 12 formula units between the two faces of a film of the insulator. The film was melted and quenched alone by the learned potential PET-MAD, with every mass set to 25 u, and four hydrogens on each face, which extra anions balance (two H₂O in an oxide). Restraints kept it within 21 Å, the anions apart, and each hydrogen on an anion near its face. That potential, with D3's dispersion, laid the sheet on the film and set the stack's height. Then r²SCAN+rVV10 relaxed its atoms for up to about eight steps at Γ, and r²SCAN at one other k-point lined up the sheet and the film's middle by the potentials at their atoms. The insulator's edges are medians over 6 cells of the glass alone, which PET-MAD quenched and r²SCAN relaxed. They are from PBE0 with 1/ε∞ of exact exchange, in one snapshot of PET-MAD's zero-point and 300 K vibrations. The sheet is cut from the 2H crystal, as r²SCAN+rVV10 relaxes that. Its edges are the free sheet's in HSE06, each moved as spin–orbit coupling moves r²SCAN's. The code is our DFT code, but for the crystal, the spin–orbit shifts and the glass's ε∞, which are VASP's.", "check_against_measurements": {"summary": "This method failed its check, against 20 barriers for holes by photoemission on MoS₂ and WS₂ of one or more layers. A change of insulator was 1.31 eV off (root mean square), where 0.5 was allowed and predicting no change gives 1.28. The values were 1.0 eV off, and the worst, one each of TiO₂ and ZnO, 2.5 eV. Three changes of channel on silica were 0.95 eV off, against 0.57. Six conduction edges by internal photoemission were from 0.4 eV too low to 1.4 eV too high. These figures are from before hydrogen was tethered to the anions in the melt. The channel's gap, which the barrier for electrons subtracts, is unchecked, as are the density, the permittivity and the bonds.", "properties": {}}, "caveats": ["The barriers rest on the dipoles of the film's faces, which the potential and the assumed amount of hydrogen set, and the standard errors leave that out. The potential feels no long-range field, and nothing keeps a film unpolarised. So a stack's barriers are for the film's middle, between faces whose own can differ by 2 eV. An insulator that is grown on a sheet may meet it quite differently, and its screening of the sheet's gap isn't included.", "A stack has a gap if r²SCAN gives it over 0.3 eV at its one k-point. The others are averaged in, and the mean is unsound if they are the majority.", "By our own rule, a cell is partly crystallised if its cations' strongest Bragg peak is over half a perfect crystal's. Glassy ones have 0.15 to 0.4 of it, and some lie between.", "The hybrid's gaps of these glasses can miss those of real films by about 2 eV either way. Silica's is 9.9 eV against a measured 8.9 (Afanas'ev and Stesmans, 2000).", "The quick quench leaves defects in some films, such as molecules of water, or silicon with under four anions."], "against_photoemission": "This very pair wasn't compared. In the check's ZrO₂ on monolayer MoS₂, the barrier for holes is 1.51 eV below one group's measured value. In the check's ZrO₂ on multilayer MoS₂, the barrier for holes is 0.23 eV above one group's measured value. Those two groups' measurements conflict by about 1.7 eV, once the calculated change with thickness is allowed for. Nitrogen moves the valence edge, and this design may miss by another amount.", "this_stack": {"electron_barrier_ev": 2.108, "hole_barrier_ev": 0.786, "r2scan_gap_at_one_k_point_ev": 1.871}, "mean_of_all_stacks": {"electron_barrier_ev": 1.737, "hole_barrier_ev": 1.161, "percent_with_a_gap": 100.0}, "partly_crystallised": false, "strongest_bragg_peak_of_the_cations": 0.402, "closest_pair_across_without_hydrogen": {"atoms": "S–O", "angstrom": 3.06}, "hydrogens_on_no_anion": 0, "oxygens_with_two_or_more_hydrogens": 2, "quench_ps": 14.4, "structure_from_learned_potential": {"lattice_angstrom": [[11.0, 0.0, 0.0], [-5.5, 9.526, 0.0], [0.0, 0.0, 25.8]], "sites_fractional": [["Mo", 0.165, 0.665, 0.0613], ["S", 0.8304, 0.3305, 0.0014], ["S", 0.8314, 0.3327, 0.1221], ["Mo", 0.3295, 0.9972, 0.0624], ["S", 0.9976, 0.6651, 0.001], ["S", 0.9975, 0.6653, 0.1202], ["Mo", 0.1638, 0.1643, 0.0623], ["S", 0.8298, 0.8318, 0.0014], ["S", 0.8309, 0.8318, 0.1221], ["Mo", 0.3303, 0.4981, 0.0621], ["S", 0.9974, 0.1646, 0.0018], ["S", 0.9967, 0.165, 0.1222], ["Mo", 0.4971, 0.8318, 0.0621], ["S", 0.1644, 0.4976, 0.0014], ["S", 0.1637, 0.4987, 0.122], ["Mo", 0.4974, 0.3324, 0.0628], ["S", 0.1648, 0.9992, 0.0017], ["S", 0.1625, 0.9971, 0.1222], ["Mo", 0.6641, 0.665, 0.0619], ["S", 0.3308, 0.3315, 0.0023], ["S", 0.33, 0.3319, 0.1227], ["Mo", 0.8302, 0.9979, 0.062], ["S", 0.497, 0.6649, 0.0019], ["S", 0.4974, 0.6653, 0.1223], ["Mo", 0.6649, 0.165, 0.0623], ["S", 0.3315, 0.8326, 0.0016], ["S", 0.3302, 0.8309, 0.1223], ["Mo", 0.83, 0.4974, 0.0613], ["S", 0.4971, 0.1652, 0.0035], ["S", 0.4975, 0.1648, 0.1227], ["Mo", 0.9972, 0.8324, 0.0612], ["S", 0.6629, 0.4979, 0.0017], ["S", 0.6655, 0.4996, 0.1223], ["Mo", 0.9973, 0.3317, 0.0618], ["S", 0.6638, 0.9983, 0.0019], ["S", 0.6639, 0.9981, 0.1224], ["O", 0.3848, 0.656, 0.4518], ["O", 0.1482, 0.9179, 0.3155], ["Zr", 0.6742, 0.8761, 0.7962], ["O", 0.1445, 0.5546, 0.5208], ["O", 0.611, 0.1856, 0.7259], ["B", 0.8587, 0.3421, 0.3198], ["O", 0.0284, 0.6682, 0.6359], ["Zr", 0.132, 0.8683, 0.5892], ["Zr", 0.9405, 0.7711, 0.4868], ["O", 0.0071, 0.444, 0.7254], ["O", 0.2774, 0.2434, 0.6987], ["Zr", 0.0529, 0.2978, 0.3732], ["O", 0.6896, 0.3783, 0.4342], ["O", 0.2213, 0.0062, 0.4107], ["Zr", 0.0298, 0.9754, 0.3707], ["O", 0.9971, 0.1537, 0.5314], ["Zr", 0.0018, 0.6839, 0.3146], ["O", 0.8777, 0.787, 0.807], ["N", 0.0645, 0.2666, 0.7841], ["O", 0.6604, 0.9564, 0.4435], ["O", 0.0965, 0.4285, 0.629], ["O", 0.3058, 0.5412, 0.6961], ["O", 0.5706, 0.4504, 0.353], ["Zr", 0.5173, 0.9596, 0.7195], ["O", 0.2698, 0.7964, 0.4224], ["O", 0.2796, 0.4507, 0.3667], ["Zr", 0.7203, 0.6476, 0.3722], ["Zr", 0.7038, 0.6031, 0.7768], ["B", 0.4556, 0.5581, 0.5767], ["O", 0.4188, 0.1827, 0.3354], ["O", 0.0904, 0.497, 0.4103], ["O", 0.758, 0.8787, 0.5164], ["N", 0.181, 0.0786, 0.5473], ["N", 0.8587, 0.8108, 0.3118], ["N", 0.0912, 0.8286, 0.7596], ["Zr", 0.2316, 0.6348, 0.633], ["O", 0.8271, 0.6002, 0.7066], ["O", 0.72, 0.7834, 0.7321], ["O", 0.7828, 0.255, 0.6431], ["O", 0.6083, 0.6772, 0.8205], ["O", 0.9203, 0.7731, 0.5638], ["O", 0.4965, 0.8384, 0.5252], ["B", 0.5248, 0.9793, 0.5253], ["O", 0.9857, 0.356, 0.3112], ["O", 0.36, 0.2655, 0.4474], ["Zr", 0.3471, 0.304, 0.3748], ["N", 0.1437, 0.841, 0.5049], ["O", 0.8177, 0.0174, 0.6133], ["Zr", 0.516, 0.6727, 0.6913], ["O", 0.4023, 0.4234, 0.5879], ["O", 0.831, 0.4515, 0.3268], ["N", 0.7307, 0.0241, 0.7297], ["Zr", 0.0327, 0.6436, 0.7197], ["O", 0.8872, 0.5511, 0.8022], ["Zr", 0.4867, 0.3012, 0.7185], ["O", 0.4264, 0.645, 0.6085], ["O", 0.4656, 0.2102, 0.5483], ["O", 0.7157, 0.933, 0.2911], ["Zr", 0.8263, 0.6488, 0.6289], ["O", 0.7362, 0.4807, 0.5873], ["Zr", 0.6614, 0.2761, 0.5852], ["Zr", 0.2893, 0.6398, 0.3817], ["O", 0.5364, 0.8683, 0.6545], ["Zr", 0.9441, 0.2423, 0.6016], ["O", 0.5528, 0.989, 0.8052], ["O", 0.487, 0.7762, 0.7508], ["O", 0.9395, 0.7254, 0.388], ["O", 0.5963, 0.3776, 0.7874], ["Zr", 0.8206, 0.2404, 0.7222], ["Zr", 0.5504, 0.1697, 0.812], ["Zr", 0.8567, 0.9547, 0.6836], ["O", 0.5528, 0.6351, 0.5403], ["N", 0.1439, 0.1796, 0.3518], ["O", 0.6292, 0.7581, 0.3861], ["N", 0.7069, 0.6163, 0.4528], ["O", 0.8754, 0.5522, 0.4815], ["O", 0.5447, 0.512, 0.7163], ["O", 0.3714, 0.1035, 0.7584], ["Zr", 0.3382, 0.2226, 0.6043], ["O", 0.4328, 0.9949, 0.4953], ["O", 0.9827, 0.6648, 0.2413], ["O", 0.7017, 0.7476, 0.6365], ["O", 0.9724, 0.9502, 0.449], ["O", 0.8597, 0.0532, 0.831], ["Zr", 0.1469, 0.3486, 0.7123], ["Zr", 0.6486, 0.9781, 0.3653], ["O", 0.7445, 0.2094, 0.3313], ["Zr", 0.3051, 0.0828, 0.4862], ["B", 0.097, 0.1406, 0.5593], ["O", 0.1274, 0.2073, 0.6063], ["O", 0.7811, 0.28, 0.8071], ["O", 0.5273, 0.2769, 0.6451], ["Zr", 0.3242, 0.9375, 0.364], ["O", 0.4493, 0.836, 0.3472], ["O", 0.8582, 0.3157, 0.5444], ["O", 0.2405, 0.745, 0.6955], ["B", 0.9674, 0.1537, 0.8079], ["Zr", 0.6194, 0.2835, 0.3642], ["O", 0.0037, 0.9, 0.656], ["O", 0.9661, 0.1887, 0.6826], ["O", 0.9421, 0.2553, 0.4446], ["Zr", 0.28, 0.757, 0.4995], ["Zr", 0.6382, 0.8548, 0.5848], ["O", 0.5331, 0.0766, 0.3885], ["Zr", 0.1825, 0.0068, 0.7129], ["Zr", 0.9774, 0.4364, 0.4817], ["B", 0.7447, 0.5079, 0.4569], ["O", 0.6228, 0.0634, 0.5592], ["Zr", 0.5899, 0.7355, 0.4681], ["B", 0.7877, 0.8731, 0.297], ["O", 0.1859, 0.709, 0.3303], ["O", 0.2752, 0.1018, 0.244], ["O", 0.2717, 0.7932, 0.5819], ["B", 0.9864, 0.863, 0.775], ["Zr", 0.8647, 0.0499, 0.4657], ["O", 0.5024, 0.1748, 0.8826], ["O", 0.2751, 0.0221, 0.6422], ["O", 0.8803, 0.0566, 0.3812], ["O", 0.0003, 0.9867, 0.75], ["H", 0.2353, 0.155, 0.2298], ["H", 0.1774, 0.9776, 0.2832], ["H", 0.9727, 0.6628, 0.2042], ["H", 0.3385, 0.1581, 0.2721], ["H", 0.8539, 0.4492, 0.8097], ["H", 0.9382, 0.6113, 0.8309], ["H", 0.8254, 0.2452, 0.8305], ["H", 0.4877, 0.1729, 0.9194]]}, "structure_after_r2scan": {"lattice_angstrom": [[11.0, 0.0, 0.0], [-5.5, 9.526, 0.0], [0.0, 0.0, 25.8]], "sites_fractional": [["Mo", 0.1327, 0.6558, 0.0635], ["S", 0.7987, 0.3215, 0.0029], ["S", 0.7994, 0.3232, 0.1243], ["Mo", 0.2981, 0.9883, 0.0643], ["S", 0.9657, 0.6555, 0.0026], ["S", 0.9648, 0.6558, 0.1227], ["Mo", 0.1324, 0.1557, 0.064], ["S", 0.7982, 0.8227, 0.0027], ["S", 0.7994, 0.8225, 0.124], ["Mo", 0.299, 0.4892, 0.064], ["S", 0.9661, 0.1559, 0.0033], ["S", 0.9654, 0.1558, 0.1243], ["Mo", 0.4658, 0.8227, 0.064], ["S", 0.1328, 0.489, 0.0032], ["S", 0.1322, 0.4895, 0.1244], ["Mo", 0.4656, 0.3229, 0.0644], ["S", 0.1332, 0.99, 0.0031], ["S", 0.1307, 0.9878, 0.1243], ["Mo", 0.6324, 0.6559, 0.0636], ["S", 0.2993, 0.3225, 0.0036], ["S", 0.2986, 0.3225, 0.1248], ["Mo", 0.7989, 0.9891, 0.0637], ["S", 0.4654, 0.6559, 0.0034], ["S", 0.4662, 0.656, 0.1244], ["Mo", 0.6329, 0.1557, 0.064], ["S", 0.2995, 0.823, 0.0034], ["S", 0.2984, 0.8216, 0.1246], ["Mo", 0.7982, 0.4884, 0.0631], ["S", 0.4649, 0.1556, 0.0047], ["S", 0.4659, 0.1555, 0.1247], ["Mo", 0.9653, 0.8229, 0.0629], ["S", 0.6311, 0.4884, 0.0031], ["S", 0.6333, 0.4899, 0.1243], ["Mo", 0.9658, 0.3227, 0.0637], ["S", 0.6322, 0.9892, 0.0032], ["S", 0.6328, 0.9891, 0.1245], ["O", 0.392, 0.6553, 0.4514], ["O", 0.1538, 0.9128, 0.3146], ["Zr", 0.6966, 0.8822, 0.7963], ["O", 0.1497, 0.5544, 0.5169], ["O", 0.6292, 0.1946, 0.7266], ["B", 0.8628, 0.3378, 0.3181], ["O", 0.0412, 0.6702, 0.6369], ["Zr", 0.1435, 0.8704, 0.5893], ["Zr", 0.9482, 0.7744, 0.4883], ["O", 0.0203, 0.4559, 0.7223], ["O", 0.2878, 0.2469, 0.6996], ["Zr", 0.0569, 0.2955, 0.3715], ["O", 0.7054, 0.3837, 0.4325], ["O", 0.2291, 0.0059, 0.4093], ["Zr", 0.036, 0.9729, 0.3692], ["O", 0.0086, 0.1566, 0.5299], ["Zr", 0.0091, 0.6754, 0.3161], ["O", 0.8797, 0.8061, 0.8066], ["N", 0.064, 0.2738, 0.7793], ["O", 0.6691, 0.9564, 0.4432], ["O", 0.1137, 0.4317, 0.6275], ["O", 0.3158, 0.5512, 0.6975], ["O", 0.5758, 0.4486, 0.3518], ["Zr", 0.533, 0.9654, 0.7209], ["O", 0.2752, 0.7943, 0.4218], ["O", 0.2832, 0.4464, 0.3659], ["Zr", 0.7251, 0.6461, 0.371], ["Zr", 0.7127, 0.6064, 0.7761], ["B", 0.4623, 0.5616, 0.5776], ["O", 0.427, 0.1807, 0.3326], ["O", 0.0935, 0.4961, 0.407], ["O", 0.7686, 0.8772, 0.5157], ["N", 0.1933, 0.083, 0.5446], ["N", 0.8631, 0.8094, 0.3114], ["N", 0.0953, 0.8364, 0.762], ["Zr", 0.2379, 0.6404, 0.636], ["O", 0.8382, 0.6045, 0.7068], ["O", 0.7313, 0.7862, 0.7299], ["O", 0.7957, 0.2587, 0.6423], ["O", 0.6156, 0.6771, 0.8188], ["O", 0.9324, 0.7763, 0.5649], ["O", 0.5055, 0.8394, 0.5243], ["B", 0.5336, 0.98, 0.5243], ["O", 0.99, 0.3522, 0.3089], ["O", 0.3774, 0.267, 0.4435], ["Zr", 0.353, 0.301, 0.3714], ["N", 0.1523, 0.843, 0.5051], ["O", 0.8287, 0.0209, 0.6119], ["Zr", 0.5275, 0.6779, 0.6909], ["O", 0.4089, 0.427, 0.5899], ["O", 0.8345, 0.4468, 0.3245], ["N", 0.7501, 0.0315, 0.7306], ["Zr", 0.0433, 0.6525, 0.7218], ["O", 0.8979, 0.5623, 0.8037], ["Zr", 0.5, 0.3045, 0.7177], ["O", 0.4357, 0.6511, 0.6091], ["O", 0.4778, 0.2153, 0.5468], ["O", 0.7199, 0.932, 0.2907], ["Zr", 0.8371, 0.6529, 0.6296], ["O", 0.7478, 0.4839, 0.5881], ["Zr", 0.6739, 0.2795, 0.5846], ["Zr", 0.2969, 0.6378, 0.3814], ["O", 0.5525, 0.8761, 0.6552], ["Zr", 0.9562, 0.246, 0.6004], ["O", 0.5722, 0.9982, 0.8056], ["O", 0.5047, 0.7844, 0.7511], ["O", 0.9456, 0.7202, 0.3859], ["O", 0.608, 0.3824, 0.7866], ["Zr", 0.8393, 0.2492, 0.7222], ["Zr", 0.5677, 0.1764, 0.812], ["Zr", 0.8686, 0.9613, 0.6825], ["O", 0.5576, 0.635, 0.54], ["N", 0.1483, 0.1763, 0.3495], ["O", 0.6335, 0.7556, 0.3852], ["N", 0.7144, 0.6181, 0.4517], ["O", 0.8838, 0.5571, 0.4823], ["O", 0.5542, 0.5146, 0.7155], ["O", 0.3863, 0.1038, 0.7566], ["Zr", 0.3488, 0.2256, 0.6027], ["O", 0.4412, 0.9954, 0.4944], ["O", 0.9919, 0.6615, 0.2409], ["O", 0.7104, 0.7489, 0.6348], ["O", 0.9807, 0.9497, 0.4475], ["O", 0.8748, 0.0628, 0.8323], ["Zr", 0.1629, 0.3519, 0.7094], ["Zr", 0.6561, 0.9772, 0.3653], ["O", 0.7496, 0.2059, 0.3309], ["Zr", 0.3185, 0.0877, 0.4845], ["B", 0.1077, 0.1416, 0.5579], ["O", 0.1356, 0.2032, 0.6061], ["O", 0.7975, 0.2933, 0.8075], ["O", 0.5365, 0.277, 0.6443], ["Zr", 0.3314, 0.9356, 0.3634], ["O", 0.4565, 0.8354, 0.3471], ["O", 0.8678, 0.3178, 0.5429], ["O", 0.2528, 0.7617, 0.6974], ["B", 0.9749, 0.1621, 0.8058], ["Zr", 0.6258, 0.2822, 0.3639], ["O", 0.0126, 0.8976, 0.6568], ["O", 0.9784, 0.1952, 0.6803], ["O", 0.9491, 0.2548, 0.4432], ["Zr", 0.2878, 0.7568, 0.4992], ["Zr", 0.6471, 0.8578, 0.5842], ["O", 0.5395, 0.0763, 0.3888], ["Zr", 0.1944, 0.0091, 0.713], ["Zr", 0.9811, 0.4368, 0.479], ["B", 0.7551, 0.5123, 0.4563], ["O", 0.632, 0.0645, 0.5582], ["Zr", 0.5971, 0.7338, 0.4677], ["B", 0.7918, 0.8717, 0.2967], ["O", 0.1954, 0.7062, 0.329], ["O", 0.2775, 0.1029, 0.2416], ["O", 0.2802, 0.792, 0.5819], ["B", 0.9936, 0.8757, 0.7757], ["Zr", 0.8742, 0.0501, 0.4651], ["O", 0.5147, 0.1813, 0.8824], ["O", 0.2835, 0.0267, 0.6408], ["O", 0.8867, 0.0556, 0.3802], ["O", 0.0139, 0.999, 0.7483], ["H", 0.2283, 0.1541, 0.2366], ["H", 0.1812, 0.9687, 0.2819], ["H", 0.9399, 0.6752, 0.2141], ["H", 0.345, 0.1524, 0.2697], ["H", 0.8647, 0.4593, 0.8106], ["H", 0.9518, 0.6216, 0.8323], ["H", 0.8464, 0.2632, 0.8308], ["H", 0.4844, 0.1765, 0.9176]]}, "definitions": "The barrier for holes is the channel's valence edge less the insulator's, and that for electrons is the insulator's conduction edge less the channel's. By our own rule, the glass's valence edge passes over one filled level for every 20 anions, which in oxides usually puts it 0.2 to 0.7 eV under the highest, and with nitrogen can put it further. Its conduction edge passes over up to as many empty levels that are spread over fewer than ten atoms.", "run_times": ["r²SCAN and HSE06 on the channel in our DFT code, 2 runs (3 to 12 atoms): 8 to 30 s each on 16 vCPUs (AMD EPYC, Intel Xeon).", "melt, quench and vibrations of the glass with PET-MAD, 6 runs (104 atoms): 1,571 to 3,755 s each on 4 vCPUs (AMD EPYC).", "r²SCAN relaxation of the glass in our DFT code, 6 runs (104 atoms): 183 to 572 s each on 16 vCPUs (AMD EPYC).", "levels of the glass in our DFT code, once with HSE06 and twice with dielectric-dependent PBE0, 6 runs (104 atoms): 199 to 357 s each on 16 vCPUs (AMD EPYC, Intel Xeon).", "melt and quench of the film with PET-MAD, 16 runs (127 atoms): 1,242 to 2,470 s each on 4 vCPUs (AMD EPYC, Intel Xeon).", "relaxation of the sheet on the film with PET-MAD and D3, 16 runs (163 atoms): 419 to 796 s each on 4 vCPUs (AMD EPYC).", "r²SCAN+rVV10 relaxation of the stack in our DFT code, 16 runs (163 atoms): 75 to 118 s each on 16 vCPUs (AMD EPYC, Intel Xeon)."]}